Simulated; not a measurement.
{"formula": "Ti3Pd2Zn2", "space_group": "R-3m", "property": "magnetic ground state among collinear orders", "method": {"name": "r²SCAN", "program": "dft", "known_error": "On metals with no moment on V to Ni or in an f shell in our tests, it told rightly whether a magnet has a net moment or is an antiferromagnet in 4 of 7, gave moments to 7 of 18 that have no magnetic order, and made weak magnets' moments several times too large. Its competing phases and elements may have used any of our builds. Put on one zero, their energies agreed within 0.13 meV per atom in nine of ten, but about one magnetic run in fifty ended in another state."}, "notes": ["The moments are spins alone, and a site's is that within a sphere whose radius is about 0.4 of its atom's shortest bond.", "A label such as Ti2 counts that element's sites, in the structure's order."], "caution": "Some of these results are doubtful; see the notes after them.", "values": {"magnetic_order": "antiferromagnetic", "kind_of_order_is_decided_in_this_method": true, "net_moment_μB_per_formula_unit": 0.0, "site_moments_μB": {"Ti2": [0.74, -0.74]}, "list_of_orders": [{"order": "the ground state's order (spins opposed in 1/3 of the Ti2–Ti2 pairs at 2.85 Å and all at 4.98 Å)", "energy_meV_per_magnetic_atom": -13.1}, {"order": "spins opposed in 2/3 of the Ti2–Ti2 pairs at 2.85 Å and all at 4.98 Å (0.5 μB on Ti)", "energy_meV_per_magnetic_atom": -10.5}, {"order": "spins opposed in none of the Ti2–Ti2 pairs at 2.85 Å and all at 4.98 Å (0.4 μB on Ti)", "energy_meV_per_magnetic_atom": -6.4}, {"order": "spins opposed in all of the Ti2–Ti2 pairs at 2.85 Å and all at 4.98 Å (0.3 μB on Ti)", "energy_meV_per_magnetic_atom": -4.4}, {"order": "weak moments (0.1 μB on Ti)", "energy_meV_per_magnetic_atom": 0}]}, "structure": {"cell": {"a": 4.395, "c": 18.855}, "sites": [["Ti", "3a", 0, 0, 0], ["Ti", "6c", 0, 0, 0.1347], ["Pd", "6c", 0, 0, 0.424], ["Zn", "6c", 0, 0, 0.2801]], "relaxed_in": "r²SCAN", "starting_structure": "a calculated one from the Alexandria database"}, "ground_state": {"method": "r²SCAN", "program": "dft", "energy_above_hull_meV_per_atom": 70}, "notes_on_the_results": {"notes": ["By their coarse meshes of k-points, the list's energies can be several meV off.", "Spins are opposed in 1/3 of the Ti2–Ti2 pairs at 2.81 Å. The spins form (012) layers 1.6 to 1.9 Å apart, two up and two down. Only some starts reach its moments, and DFT often gives such a metal moments that the real one lacks, so this one's may not be real.", "This is the lowest state found from ten collinear starts. The list's distances and energies, per magnetic atom, are from rougher runs with fewer k-points, on the structure relaxed from parallel spins. With the two compared states relaxed and with the full k-points, this state lies 22 meV per magnetic atom below the state with weak moments. The atoms that count as magnetic here are 2/3 of the Ti.", "In its magnetic order, a distortion strains the crystal by up to 0.4% and shifts atoms by up to 0.02 Å, which is averaged out in the structure that is given."]}}